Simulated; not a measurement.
{"formula": "PtP2S6", "space_group": "C2", "property": "lattice thermal conductivity", "of": {"temperature_K": 300}, "method": {"name": "the phonons' Boltzmann equation with three-phonon, four-phonon and isotope scattering, and wave-like tunnelling between branches, on forces from r²SCAN+rVV10", "program": "The DFT code, phono3py 4.13 and FourPhonon 1.3, with our own scripts for the force constants", "known_error": "In our test of r²SCAN+rVV10 near 300 K on 14 crystals of layers or chains, and none of molecules, it was typically a factor of 1.4 from the measured value, and mostly too high."}, "notes": ["The conductivity is a mean over directions, for the perfect lattice as it is at 0 K, whether or not that survives to this temperature.", "The force constants were fitted to the forces in 158 randomly displaced supercells, with Born charges found by perturbation theory with r²SCAN.", "Across weak bonds the value is the least sure: in three layered crystals, other random supercells moved it by 11 to 24%, and the ratio of the best direction to the worst by up to 37%.", "The strongest bonds set the cubic forces' share, which says little of a loosely held atom.", "The carriers' medians are weighted by the heat that each mode carries, and that of the free path needn't be the product of the other two. These medians follow whichever modes still carry the heat, so more scattering can raise them.", "The carriers' speed along a direction is only its part that way, and the figures that name no direction are of the mean.", "Branches are counted from the lowest at each wavevector.", "The phonons' mesh has 990 wavevectors, and a listed mode's share of the heat is that of all its equivalent wavevectors together. The modes nearest Γ also stand for the longer waves that the mesh misses, so their shares, and those of the lowest frequencies, depend on the mesh.", "The grains' walls are taken to scatter every phonon. The values by axis within one grain include tunnelling.", "The crystal is taken as perfectly ordered, and any mixing of its elements on one kind of site, as in a solid solution, would usually lower the conductivity, and greatly if their masses differ widely.", "An element's sites are numbered in the order in which the structure lists them.", "Wavevectors q are in the reciprocal axes of the conventional cell.", "The values leave out spin–orbit coupling.", "The remaining notes are on the crystal's structure and ground state.", "The gap in r²SCAN+rVV10 is typically 20 to 30% too narrow, by our tests."], "values": {"conductivity_W_per_m_K": 11, "conductivity_by_axis_W_per_m_K": {"a": 16, "b": 15, "c": 3.5}, "principal_conductivities_W_per_m_K": [2.3, 15, 16], "isotopically_pure_conductivity_W_per_m_K": 11, "conductivity_in_100_nm_grains_W_per_m_K": 4.9, "conductivity_by_axis_within_one_100_nm_grain_W_per_m_K": {"a": 6.9, "b": 6.8, "c": 1.6}, "frequency_below_which_heat_is_carried_in_100_nm_grains_cm-1": {"50%": 57, "90%": 108}, "percent_of_heat_by_the_lowest_three_branches_in_100_nm_grains": 89, "lattice_thermal_diffusivity_mm2_per_s": 6.8, "isochoric_heat_capacity_MJ_per_m3_K": 1.67, "heat_carriers": {"median_free_path_nm": 130, "median_speed_km_per_s": 3.1, "median_lifetime_ps": 40, "percent_of_heat_capacity_that_carries_half_the_heat": 0.94}, "heat_carriers_along_the_best_direction": {"median_speed_km_per_s": 2.9, "median_lifetime_ps": 41, "percent_of_heat_capacity_that_carries_half_the_heat": 0.51}, "heat_carriers_along_the_worst_direction": {"median_speed_km_per_s": 1.6, "median_lifetime_ps": 56, "percent_of_heat_capacity_that_carries_half_the_heat": 0.18}, "frequency_below_which_heat_is_carried_cm-1": {"50%": 45, "90%": 83}, "percent_of_heat_by_frequency_cm-1": {"0 to 40": 41, "40 to 60": 27, "60 to 80": 19, "80 to 100": 7, "100 to 120": 2, "over 120": 4}, "percent_of_heat_by_branch": {"1": 20, "2": 28, "3": 46, "4": 2, "5": 1, "6": 0, "7 to 27": 2}, "modes_that_carry_the_most_heat": [{"branch": 3, "at": "q = (1/11, 0, 0)", "equivalent_wavevectors": 2, "frequency_cm-1": 28, "speed_km_per_s": 5.2, "lifetime_ps": 190, "percent_of_heat": 3.4}, {"branch": 3, "at": "q = (1/11, 0, −1/9)", "equivalent_wavevectors": 2, "frequency_cm-1": 29, "speed_km_per_s": 5.0, "lifetime_ps": 170, "percent_of_heat": 3.2}, {"branch": 3, "at": "q = (0, 1/5, 1/9)", "equivalent_wavevectors": 4, "frequency_cm-1": 37, "speed_km_per_s": 5.1, "lifetime_ps": 70, "percent_of_heat": 2.6}, {"branch": 3, "at": "q = (0, 1/5, 0)", "equivalent_wavevectors": 2, "frequency_cm-1": 36, "speed_km_per_s": 5.2, "lifetime_ps": 82, "percent_of_heat": 2.1}, {"branch": 3, "at": "q = (1/11, 1/5, 0)", "equivalent_wavevectors": 4, "frequency_cm-1": 45, "speed_km_per_s": 5.0, "lifetime_ps": 60, "percent_of_heat": 2.0}, {"branch": 3, "at": "q = (1/11, 1/5, −1/9)", "equivalent_wavevectors": 4, "frequency_cm-1": 45, "speed_km_per_s": 4.9, "lifetime_ps": 54, "percent_of_heat": 1.7}, {"branch": 3, "at": "q = (1/11, 1/5, 1/9)", "equivalent_wavevectors": 4, "frequency_cm-1": 46, "speed_km_per_s": 4.8, "lifetime_ps": 57, "percent_of_heat": 1.5}, {"branch": 2, "at": "q = (1/11, 1/5, 0)", "equivalent_wavevectors": 4, "frequency_cm-1": 28, "speed_km_per_s": 3.2, "lifetime_ps": 88, "percent_of_heat": 1.3}], "heat_capacity_weighted_anharmonic_linewidth_percent_of_frequency": 0.62, "cubic_forces_at_classical_thermal_displacements_percent_of_harmonic": 14, "four_phonon_percent_of_heat_carrying_phonons_scattering": 5, "tunnelling_percent_of_conductivity": 0}, "structure": {"cell": {"a": 5.784, "b": 10.016, "c": 6.705, "beta": 106.22}, "sites": [["Pt", "2a", 0, 0, 0], ["P", "4c", 0.0548, 0.6667, 0.1679], ["S", "4c", 0.2378, 0.8411, 0.2447], ["S", "4c", 0.2372, 0.1596, 0.2427], ["S", "4c", 0.2398, -0.0002, 0.7568]], "relaxed_in": "r²SCAN+rVV10", "starting_structure": "a calculated one from the Alexandria database"}, "ground_state": {"method": "r²SCAN+rVV10", "program": "dft", "energy_above_hull_meV_per_atom": 8, "magnetic_order": "none"}, "notes_on_the_results": {"notes": ["The direction of the lowest principal value lies 1° from the normal to a and b.", "The conductivity would be 6% higher without four-phonon scattering, and 7% lower in the relaxation-time approximation.", "Our own correction for the longest sound waves, which phono3py's mesh samples poorly, gives 11% of the conductivity.", "By the fitted force constants, the lowest optical mode at Γ is 108 cm⁻¹, with 94% of its kinetic energy on S (44% on S2 and 43% on S3); and the lowest mode of the waves that double the cell, at q = (0, 0, 1/2), is 18 cm⁻¹, moving the atoms mostly along b, with 44% of its kinetic energy on Pt, 43% on S (15% on S3 and 14% on S2) and 13% on P. Under 40 cm⁻¹ the fit can be off by tens of cm⁻¹, and can hide a weak instability. A mode can be low because its atoms are heavy, so these shares needn't show which atom is held most loosely.", "A separate calculation of its harmonic spectrum, by frozen waves, found no imaginary mode at its own wavevectors."]}, "run_times": {"this_property": ["Drawing of randomly displaced supercells: 2 s on 4 vCPUs (AMD EPYC).", "r²SCAN+rVV10 single point, 136 runs: from 5 s (45 atoms, 6 k-points) to 19 s (27 atoms, 18 k-points) on 16 vCPUs (AMD EPYC), summing to 20 min.", "r²SCAN+rVV10 single point, 26 runs (27 atoms): from 10 s (9 k-points) to 16 s (12 k-points) on 4 vCPUs (AMD EPYC), summing to 5.7 min.", "r²SCAN DFPT permittivity and Born charges with their ground state (9 atoms, 108 k-points, further k-points of its own for the field's response): 27 s on 16 vCPUs (AMD EPYC).", "phono3py and FourPhonon, phonon Boltzmann transport with three-phonon scattering and randomly sampled four-phonon processes, after a fit of force constants to given forces (9 atoms, 990 three-phonon q-points): 8.2 min on 16 vCPUs (AMD EPYC).", "Together these used 7.9 vCPU-hours."]}}